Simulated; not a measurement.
{"material": "P4/mbm Hf₃Si₂(100) on P6₃/mmc CrSb(0001)", "family": "joints between two conductors", "design": {"substrate": "CrSb", "film": "Hf3Si2", "fit": 1}, "method": "One abrupt interface between two stoichiometric slabs in vacuum, at 0 K, with the film strained to the substrate. Indices are on the axes of each space group's standard setting. Each crystal was relaxed beforehand in r²SCAN+rVV10 in VASP. The learned potential PET-MAD ranked its faces and endings, and with D3 chose the arrangement, and but for magnetic metals and some other magnets set the film's thinning and inner displacements and each slab's far face, which DFT holds as they are. r²SCAN+rVV10 in our DFT code (PAW, 480 eV, dipole correction) relaxed up to 6 Å on each side of the interface, and the same atoms of each slab alone, for up to three pairs of endings. The values are those of the pair with the highest work of separation less the cost of its two cuts, which is the potential's less what the bare slabs gain in DFT.", "check_against_measurements": {"summary": "The works were compared with published values for 30 pairs. The 6 pairs of solid elements, whose values rest on estimated surface energies, were 0.27 J/m² off (root mean square), but the 24 of a metal on a carbide, nitride or boride, mostly measured as liquid drops and then raised by 28% (the median by which the solid metals' calculated surface energies exceed their liquids' measured surface tensions), were 1.3 J/m² too high on average, and their differences hardly beat predicting none (1.15 against 1.26 J/m²). The work functions of 41 faces, nearly all of elements, were 0.31 eV off, and 0.11 eV too low on average. Works between other compounds, and the distance, are unchecked. About a fifth of the library was added after this comparison: most of its magnets, ordered alloys and semimetals, every crystal of over 24 atoms, and those with Pr, Nd or a noble gas.", "properties": {"work of separation": {"bar": "missed, with an error in a change of 1.18 J/m², against a bar of 0.45 and 1.44 for predicting no change", "least_change_taken_as_resolved": "1.45 J/m²"}, "contact potential": {"bar": "missed, with an error in a change of 0.41 eV, against a bar of 0.30 and 0.82 for predicting no change", "least_change_taken_as_resolved": "0.45 eV"}}}, "warnings": ["r²SCAN often makes a magnetic metal's moments too large, as it may CrSb's.", "Nothing tests how far the two crystals would react in time, or whether this interface could be grown. Other faces, endings or oxygen contents can give very different values."], "caution": "Some of these results are doubtful; see the notes after them.", "substrate": {"formula": "CrSb", "space_group": "P6_3/mmc", "lattice_lengths_A": [4.161, 4.161, 5.501], "face": "(0001)", "cells_in_the_ending": 1, "outer_planes_before_relaxing": "Cr, Sb at 1.4 Å, Cr at 2.8 Å", "on_the_relaxed_bare_face": "each element's outermost atom lies at a depth of 0.0 Å for Cr and 1.3 Å for Sb", "space_group_note": "The group is that without the spins. The cell was relaxed in a magnetic order of lower symmetry.", "bare_work_function_eV": 3.46}, "film": {"formula": "Hf3Si2", "space_group": "P4/mbm", "lattice_lengths_A": [6.986, 6.986, 3.644], "face": "(100)", "cells_in_the_ending": 1, "outer_planes_before_relaxing": "Hf, Si at 0.9 Å, Hf at 1.2 Å, Hf at 2.3 Å", "on_the_relaxed_bare_face": "each element's outermost atom lies at a depth of 0.0 Å for Hf and 0.7 Å for Si", "note": "The lattice lengths are the unstrained crystal's, and the bare levels the strained film's.", "bare_work_function_eV": 3.49}, "fit": "4 cells of Hf₃Si₂(100) on 7 of CrSb(0001), with [001] along [1-100], in 105.0 Å² and 150 atoms; the film is strained by +4.2% and −1.1% in the plane and −0.3% along its normal", "values": {"work_of_separation_J_per_m2": 3.18, "shortest_distance_across_A": 2.46, "contact_potential_eV": 0.03}, "standard_errors": {}, "definitions": {"work_of_separation_J_per_m2": "The energy to part the interface into two relaxed slabs, with the film still strained.", "shortest_distance_across_A": "The shortest distance between an atom of the substrate and one of the film.", "contact_potential_eV": "The film's work function less the substrate's, on the bare faces that join."}, "search": ["the learned potential PET-MAD, with D3's dispersion, relaxed 48 placings of 6 pairs of endings, and has a work of separation of 4.01 J/m² for this one", "CrSb ends, before relaxing and in one cell of its face, in Cr, Sb at 1.4 Å, Cr at 2.8 Å", "Hf₃Si₂ ends, before relaxing and in one cell of its face, in Hf, Si at 0.9 Å, Hf at 1.2 Å, Hf at 2.3 Å", "the potential has no spin, and was given V in place of Cr", "in the search, magnetic CrSb kept its bulk's structure throughout"], "other_endings": ["in the same DFT with Hf₃Si₂ ending in Hf, Si at 0.3 Å, Hf at 1.2 Å, Si at 2.1 Å, which ranks 0.72 J/m² behind: contact potential +0.50 eV and work of separation 2.62 J/m², with a bare work function of 3.96 eV for Hf₃Si₂ and Si–Cr nearest across (its joined cell's furthest atom, of Cr, moved 1.59 Å; less sure, for a rearranged joined cell and an unsettled relaxation)", "in the same DFT with Hf₃Si₂ ending in Si, Hf at 0.3 Å, Hf at 1.4 Å, Si at 1.8 Å, which ranks 0.78 J/m² behind: contact potential +0.73 eV and work of separation 2.42 J/m², with a bare work function of 4.19 eV for Hf₃Si₂ and Si–Cr nearest across (its joined cell's furthest atom, of Cr, moved 2.12 Å; less sure, for a rearranged joined cell and an unsettled relaxation)"], "bonding": "shortest distance across 2.46 Å (Si–Cr, the film's atom first); contacts within 1.17 times their covalent radii and 0.7 Å of both atoms' shortest: Si–Cr 8.6 per nm² at 2.46–2.68 Å, Hf–Cr 15.2 per nm² at 2.67–3.14 Å, Hf–Sb 8.6 per nm² at 2.83–3.38 Å", "magnetism": ["bulk CrSb is antiferromagnetic, with 3.4 µB on Cr, which came lowest from 6 collinear starts in VASP's r²SCAN before it was relaxed, by 107 meV for each magnetic atom; longer and non-collinear orders weren't tried, and the real crystal's may differ", "in our DFT code's spheres, which differ from VASP's, its magnetic atoms nearest the interface have 3.0 to 3.4 µB on Cr, against 3.9 µB on Cr at the bare face; inside the slab they have 3.1 to 3.2 µB on Cr", "CrSb's cells are counted as magnetic ones, and its slab's moments needn't cancel", "with spins started as in the bulk, the joined cell has 18.3 µB, and its parts 27.9"], "moments_of_the_structures_atoms_bohr_magnetons": [-0.28, 3.17, 0.03, -3.25, -0.01, 3.13, 0.03, -3.04, 0.06, 3.12, -0.28, 3.16, 0.03, -3.26, -0.01, 3.19, 0.01, -3.42, 0.03, 3.3, -0.28, 3.17, 0.03, -3.25, -0.0, 3.18, -0.0, -3.18, -0.05, 3.04, -0.28, 3.17, 0.03, -3.25, -0.01, 3.22, 0.01, -3.47, 0.02, 3.15, -0.28, 3.17, 0.03, -3.25, -0.01, 3.22, 0.01, -3.41, 0.04, 3.0, -0.28, 3.17, 0.03, -3.26, -0.01, 3.21, -0.0, -3.23, 0.02, 3.23, -0.28, 3.16, 0.03, -3.27, -0.01, 3.2, 0.02, -3.31, 0.03, 3.44, -0.0, 0.01, -0.0, -0.0, 0.0, 0.0, 0.0, -0.0, 0.0, 0.01, 0.0, 0.0, 0.01, 0.0, -0.02, 0.01, -0.01, -0.03, -0.09, -0.19, -0.0, 0.0, -0.0, -0.0, 0.0, 0.0, 0.0, -0.0, 0.0, 0.01, 0.0, 0.01, 0.01, 0.0, -0.01, 0.0, 0.02, 0.0, -0.08, -0.04, -0.0, 0.0, -0.0, -0.0, 0.01, 0.0, -0.0, -0.0, -0.0, 0.02, 0.0, -0.0, 0.01, 0.0, 0.02, 0.0, 0.01, -0.11, -0.06, -0.13, -0.0, 0.0, -0.0, -0.0, 0.01, 0.0, -0.0, -0.0, 0.0, 0.01, 0.0, 0.0, 0.01, -0.0, -0.01, 0.0, 0.0, -0.07, -0.07, -0.1], "structure": {"cell_A": [[0.0, 7.207, 0.0], [-14.563, -3.603, 0.0], [0.0, 0.0, 40.32]], "symbols": "Sb Cr Sb Cr Sb Cr Sb Cr Sb Cr Sb Cr Sb Cr Sb Cr Sb Cr Sb Cr Sb Cr Sb Cr Sb Cr Sb Cr Sb Cr Sb Cr Sb Cr Sb Cr Sb Cr Sb Cr Sb Cr Sb Cr Sb Cr Sb Cr Sb Cr Sb Cr Sb Cr Sb Cr Sb Cr Sb Cr Sb Cr Sb Cr Sb Cr Sb Cr Sb Cr Si Hf Hf Si Hf Si Hf Hf Si Hf Si Hf Hf Si Hf Si Hf Hf Si Hf Si Hf Hf Si Hf Si Hf Hf Si Hf Si Hf Hf Si Hf Si Hf Hf Si Hf Si Hf Hf Si Hf Si Hf Hf Si Hf Si Hf Hf Si Hf Si Hf Hf Si Hf Si Hf Hf Si Hf Si Hf Hf Si Hf Si Hf Hf Si Hf Si Hf Hf Si Hf", "substrate_atoms": 70, "positions_from_the_learned_potential_A": [[-10.4, 1.2, 6.9], [-12.48, 0.0, 8.28], [-12.48, 2.4, 9.66], [-12.48, 0.0, 11.03], [-10.4, 1.2, 12.41], [-12.48, 0.0, 13.78], [-12.48, 2.4, 15.16], [-12.48, 0.0, 16.53], [-10.4, 1.2, 17.91], [-12.48, 0.0, 19.28], [-6.24, 1.2, 6.9], [-8.32, 0.0, 8.28], [-8.32, 2.4, 9.66], [-8.32, 0.0, 11.03], [-6.24, 1.2, 12.41], [-8.32, 0.0, 13.78], [-8.32, 2.4, 15.16], [-8.32, 0.0, 16.53], [-6.24, 1.2, 17.91], [-8.32, 0.0, 19.28], [-8.32, 4.8, 6.9], [-10.4, 3.6, 8.28], [-10.4, -1.2, 9.66], [-10.4, 3.6, 11.03], [-8.32, 4.8, 12.41], [-10.4, 3.6, 13.78], [-10.4, -1.2, 15.16], [-10.4, 3.6, 16.53], [-8.32, 4.8, 17.91], [-10.4, 3.6, 19.28], [-2.08, 1.2, 6.9], [-4.16, 0.0, 8.28], [-4.16, 2.4, 9.66], [-4.16, 0.0, 11.03], [-2.08, 1.2, 12.41], [-4.16, 0.0, 13.78], [-4.16, 2.4, 15.16], [-4.16, 0.0, 16.53], [-2.08, 1.2, 17.91], [-4.16, 0.0, 19.28], [-4.16, 4.8, 6.9], [-6.24, 3.6, 8.28], [-6.24, -1.2, 9.66], [-6.24, 3.6, 11.03], [-4.16, 4.8, 12.41], [-6.24, 3.6, 13.78], [-6.24, -1.2, 15.16], [-6.24, 3.6, 16.53], [-4.16, 4.8, 17.91], [-6.24, 3.6, 19.28], [-12.48, -2.4, 6.9], [0.0, 0.0, 8.28], [-0.0, 2.4, 9.66], [0.0, 0.0, 11.03], [-12.48, -2.4, 12.41], [0.0, 0.0, 13.78], [-0.0, 2.4, 15.16], [0.0, 0.0, 16.53], [-12.48, -2.4, 17.91], [0.0, 0.0, 19.28], [-14.56, 1.2, 6.9], [-2.08, 3.6, 8.28], [-2.08, 6.01, 9.66], [-2.08, 3.6, 11.03], [-14.56, 1.2, 12.41], [-2.08, 3.6, 13.78], [-2.08, 6.01, 15.16], [-2.08, 3.6, 16.53], [-14.56, 1.2, 17.91], [-2.08, 3.6, 19.28], [-8.08, 1.85, 33.42], [-6.17, 0.04, 33.02], [-9.63, 0.04, 32.12], [-4.54, 1.84, 31.81], [-7.28, 1.85, 30.83], [-10.02, 1.85, 30.05], [-4.88, 0.04, 29.68], [-8.54, 0.04, 28.61], [-6.38, 1.85, 28.28], [-10.91, 1.84, 27.41], [-8.16, 1.84, 26.55], [-6.02, 0.04, 26.2], [-9.66, 0.04, 25.17], [-4.53, 1.83, 24.82], [-7.25, 1.91, 23.92], [-9.98, 1.91, 23.19], [-4.88, 0.04, 22.71], [-8.47, 0.04, 21.96], [-6.49, 1.77, 21.14], [-10.8, 1.57, 20.69], [-0.8, 1.85, 33.42], [-13.45, 3.65, 33.02], [-2.35, 0.04, 32.12], [-11.82, -1.76, 31.81], [-0.0, 1.85, 30.83], [-2.74, 1.85, 30.05], [-12.16, 3.65, 29.68], [-1.26, 0.04, 28.61], [-13.66, -1.75, 28.28], [-3.63, 1.84, 27.41], [-0.88, 1.84, 26.55], [-13.3, 3.64, 26.2], [-2.39, 0.04, 25.17], [-11.82, -1.77, 24.81], [-14.54, -1.8, 23.89], [-2.74, 1.84, 23.14], [-12.14, 3.65, 22.69], [-1.31, 0.04, 21.67], [-13.69, -1.77, 21.13], [-3.74, 2.08, 20.6], [-8.08, -1.76, 33.42], [-6.17, 3.65, 33.02], [-9.63, 3.65, 32.12], [-4.54, 5.45, 31.81], [-7.28, -1.76, 30.83], [-10.02, -1.76, 30.05], [-4.88, 3.65, 29.68], [-8.54, 3.65, 28.61], [-6.38, 5.45, 28.28], [-10.91, -1.76, 27.41], [-8.16, -1.76, 26.55], [-6.02, 3.64, 26.2], [-9.68, 3.65, 25.22], [-4.54, 5.46, 24.82], [-7.26, 5.37, 23.91], [-10.0, -1.82, 23.16], [-4.98, 3.63, 22.79], [-8.52, 3.66, 21.53], [-6.47, 5.53, 21.09], [-10.77, -1.51, 20.56], [-0.8, 5.45, 33.42], [-13.45, 0.04, 33.02], [-2.35, 3.65, 32.12], [-11.82, 1.84, 31.81], [-0.0, 5.45, 30.83], [-2.74, 5.45, 30.05], [-12.16, 0.04, 29.68], [-1.26, 3.65, 28.61], [-13.66, 1.85, 28.28], [-3.63, 5.45, 27.41], [-0.88, 5.45, 26.55], [-13.3, 0.04, 26.2], [-2.38, 3.64, 25.18], [-11.82, 1.85, 24.81], [-14.53, 1.87, 23.9], [-2.72, 5.45, 23.16], [-12.19, 0.02, 22.73], [-1.18, 3.64, 21.81], [-13.65, 1.87, 21.16], [-3.75, 5.15, 20.7]], "relaxed_positions_A": [[-10.4, 1.2, 6.9], [-12.48, 0.0, 8.28], [-12.48, 2.4, 9.66], [-12.48, 0.0, 11.03], [-10.4, 1.2, 12.41], [-12.48, 0.0, 13.78], [-12.51, 2.4, 15.16], [-12.52, -0.09, 16.44], [-10.54, 1.11, 17.66], [-13.43, -0.4, 19.71], [-6.24, 1.2, 6.9], [-8.32, 0.0, 8.28], [-8.32, 2.4, 9.66], [-8.32, 0.0, 11.03], [-6.24, 1.2, 12.41], [-8.32, 0.0, 13.78], [-8.32, 2.38, 15.15], [-8.27, -0.06, 16.66], [-6.16, 1.34, 17.9], [-8.54, 1.0, 19.45], [-8.32, 4.8, 6.9], [-10.4, 3.6, 8.28], [-10.4, -1.2, 9.66], [-10.4, 3.6, 11.03], [-8.32, 4.8, 12.41], [-10.4, 3.6, 13.78], [-10.36, -1.21, 15.14], [-10.34, 3.61, 16.47], [-8.38, 5.25, 19.1], [-10.28, 3.33, 19.02], [-2.08, 1.2, 6.9], [-4.16, 0.0, 8.28], [-4.16, 2.4, 9.66], [-4.16, 0.0, 11.03], [-2.08, 1.2, 12.41], [-4.16, 0.0, 13.78], [-4.17, 2.39, 15.17], [-4.05, 0.05, 16.75], [-1.8, 0.68, 18.82], [-6.0, -0.61, 19.72], [-4.16, 4.8, 6.9], [-6.24, 3.6, 8.28], [-6.24, -1.2, 9.66], [-6.24, 3.6, 11.03], [-4.16, 4.8, 12.41], [-6.24, 3.6, 13.78], [-6.22, -1.18, 15.2], [-6.41, 3.67, 16.6], [-4.3, 4.73, 17.89], [-6.18, 3.42, 19.67], [-12.48, -2.4, 6.9], [0.0, 0.0, 8.28], [0.0, 2.4, 9.66], [0.0, 0.0, 11.03], [-12.48, -2.4, 12.41], [0.0, 0.0, 13.78], [-0.03, 2.36, 15.15], [-0.0, 0.03, 16.68], [-12.36, -2.39, 17.9], [0.81, -0.4, 19.65], [-14.56, 1.2, 6.9], [-2.08, 3.6, 8.28], [-2.08, 6.01, 9.66], [-2.08, 3.6, 11.03], [-14.56, 1.2, 12.41], [-2.08, 3.6, 13.78], [-2.08, 6.04, 15.21], [-2.1, 3.58, 16.53], [-14.49, 1.17, 17.78], [-1.98, 3.53, 19.12], [-8.36, 1.41, 33.53], [-6.45, -0.39, 33.13], [-9.91, -0.39, 32.24], [-4.82, 1.41, 31.93], [-7.56, 1.41, 30.95], [-10.3, 1.41, 30.17], [-5.15, -0.39, 29.8], [-8.82, -0.39, 28.72], [-6.66, 1.42, 28.4], [-11.19, 1.41, 27.53], [-8.44, 1.41, 26.66], [-6.3, -0.4, 26.32], [-9.93, -0.39, 25.24], [-4.81, 1.4, 24.91], [-7.55, 1.43, 24.03], [-10.28, 1.43, 23.16], [-5.15, -0.36, 22.81], [-8.71, -0.41, 21.86], [-6.7, 1.43, 21.31], [-11.25, 1.3, 20.57], [-1.08, 1.41, 33.53], [-13.73, 3.21, 33.13], [-2.62, -0.39, 32.24], [-12.1, -2.19, 31.93], [-0.28, 1.41, 30.95], [-3.01, 1.41, 30.17], [-12.44, 3.21, 29.8], [-1.54, -0.39, 28.72], [-13.94, -2.19, 28.4], [-3.91, 1.41, 27.53], [-1.16, 1.41, 26.66], [-13.58, 3.21, 26.32], [-2.66, -0.39, 25.25], [-12.09, -2.21, 24.91], [-14.84, -2.22, 24.02], [-3.02, 1.38, 23.11], [-12.42, 3.21, 22.8], [-1.48, -0.44, 21.72], [-13.92, -2.19, 21.42], [-3.98, 1.57, 20.47], [-8.36, -2.19, 33.53], [-6.45, 3.21, 33.13], [-9.91, 3.21, 32.24], [-4.82, 5.01, 31.93], [-7.56, -2.19, 30.95], [-10.3, -2.19, 30.17], [-5.15, 3.21, 29.8], [-8.82, 3.21, 28.72], [-6.66, 5.02, 28.4], [-11.19, -2.2, 27.53], [-8.44, -2.2, 26.66], [-6.3, 3.21, 26.32], [-9.93, 3.21, 25.25], [-4.81, 5.01, 24.91], [-7.55, 4.98, 24.05], [-10.28, -2.21, 23.16], [-5.13, 3.17, 22.84], [-8.8, 3.22, 21.66], [-6.6, 4.98, 21.53], [-11.16, -1.9, 20.59], [-1.08, 5.01, 33.53], [-13.73, -0.39, 33.13], [-2.62, 3.21, 32.24], [-12.1, 1.41, 31.93], [-0.28, 5.01, 30.95], [-3.01, 5.01, 30.17], [-12.44, -0.39, 29.8], [-1.54, 3.21, 28.72], [-13.94, 1.42, 28.4], [-3.91, 5.01, 27.53], [-1.16, 5.01, 26.66], [-13.58, -0.4, 26.32], [-2.66, 3.2, 25.24], [-12.08, 1.42, 24.91], [-14.83, 1.43, 24.04], [-3.0, 5.03, 23.21], [-12.44, -0.39, 22.86], [-1.5, 3.22, 21.84], [-13.96, 1.39, 21.4], [-3.92, 4.97, 20.68]], "largest_force_eV_per_A": 0.336}, "notes_on_the_results": {"warnings": ["The joined cell has rearranged, moving an atom of Cr in CrSb by 2.0 Å, and another search could end elsewhere.", "Relaxation hadn't settled in the joined cell (0.34 eV/Å)."]}, "run_times": ["structure search with the learned potential PET-MAD and D3 (150 atoms): 199 s on 16 vCPUs (Intel Xeon).", "r²SCAN+rVV10 relaxation of a slab in our DFT code, 13 runs (70 to 150 atoms): 187 to 5,333 s each on 16 vCPUs (Intel Xeon).", "r²SCAN+rVV10 single point of a slab in our DFT code, 3 runs (150 atoms): 435 to 1,491 s each on 60 vCPUs (AMD EPYC, Intel Xeon).", "r²SCAN+rVV10 single point of a slab in our DFT code, 4 runs (70 to 80 atoms): 168 to 329 s each on 16 vCPUs (Intel Xeon)."]}